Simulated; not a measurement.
{"formula": "CaCdP2O7", "space_group": "P-1", "property": "relaxed structure and formation energy", "method": {"name": "r²SCAN", "program": "dft", "known_error": "On oxides and halides in our tests, it missed measured formation enthalpies by 0.07 eV per atom and volumes by 1% on average. Its competing phases and elements may have used any of our builds. Put on one zero, their energies agreed within 0.13 meV per atom in nine of ten, but about one magnetic run in fifty ended in another state."}, "notes": ["A learned potential took the relaxation's first steps, and DFT finished it. No distortion of lower symmetry was looked for, except any that an order of spins or orbitals brings, so the crystal may be unstable against one.", "The hull is built from a list of measured and predicted phases of these elements, in the same method. Most of those were relaxed by a learned potential and then loosely by DFT, which in a few left the potential's cell as it was.", "A label such as P1 counts that element's sites, in the structure's order.", "The formation energy is relative to fcc Ca, hcp Cd, black P (measured enthalpies usually start from red P or else from white P, which lies higher) and O₂ molecules.", "Our list of phases has no other structure of this formula, so none was compared.", "The relaxed crystal is itself among the listed phases, one from the Materials Project.", "The gap in r²SCAN is typically 20 to 30% too narrow, by our tests."], "values": {"formation_energy_eV_per_atom": -2.576, "energy_above_hull_meV_per_atom": 0, "cohesive_energy_eV_per_atom": 5.29, "band_gap_eV": 4.56, "gap_is_direct": false, "least_direct_gap_eV": 4.72, "density_g_per_cm3": 4.05, "volume_Å3_per_atom": 12.17, "magnetic_order": "none", "dimensions_of_bonding": 3, "is_polar": false, "nearest_neighbours_Å": {"P–O": 1.5, "Cd–O": 2.27, "Ca–O": 2.35}, "neighbours": {"Ca": "8 O at 2.35 to 2.99 Å [2 more O at 3.58 Å]", "Cd": "6 O at 2.27 to 2.34 Å [CdO₆ octahedron, angles 74 to 107°]", "P1 and P2": "4 O at 1.50 to 1.63 Å", "O1": "1 P at 1.53 Å, 1 Cd at 2.31 Å and 2 Ca at 2.47 and 2.99 Å", "O2": "1 P at 1.50 Å and 2 Ca at 2.36 and 2.43 Å", "O3, O6 and O7": "1 P at 1.51 to 1.53 Å, 1 Cd at 2.27 to 2.31 Å and 1 Ca at 2.35 to 2.53 Å", "O4": "2 P at 1.59 and 1.63 Å (132° apart)", "O5": "1 P at 1.54 Å, 2 Cd at 2.34 Å and 1 Ca at 2.68 Å"}, "shortest_distances_of_other_pairs_Å": {"Ca–P": 3.18, "Cd–Cd": 3.53, "Ca–Ca": 3.66, "Ca–Cd": 3.75}, "lowest_mixture_of_other_formulas": [{"formula": "Ca3Cd5(P2O7)4", "space_group": "P1", "share_of_atoms": 0.8, "formation_energy_eV_per_atom": -2.463, "structure_is_from": "the Materials Project"}, {"formula": "Ca2P2O7", "space_group": "P4_1", "share_of_atoms": 0.2, "formation_energy_eV_per_atom": -3.003}], "energy_above_that_mixture_meV_per_atom": -5}, "structure": {"cell": {"a": 6.646, "b": 6.657, "c": 6.672, "alpha": 65.73, "beta": 84.23, "gamma": 87.61}, "sites": [["Ca", "2i", 0.1224, 0.3096, 0.2401], ["Cd", "2i", 0.3522, 0.7399, 0.3887], ["P", "2i", 0.1465, 0.2293, 0.7404], ["P", "2i", 0.3674, 0.8083, 0.8666], ["O", "2i", 0.0146, 0.8377, 0.3686], ["O", "2i", 0.0665, 0.3468, 0.8823], ["O", "2i", 0.2437, 0.7565, 0.7156], ["O", "2i", 0.2544, 0.0141, 0.9034], ["O", "2i", 0.3096, 0.3579, 0.5546], ["O", "2i", 0.3646, 0.6316, 0.1004], ["O", "2i", 0.421, 0.1082, 0.24]], "relaxed_in": "r²SCAN", "before_relaxation": {"source": "a calculated one from the Materials Project", "space_group": "P-1", "cell": {"a": 6.731, "b": 6.764, "c": 6.772, "alpha": 65.67, "beta": 84.22, "gamma": 87.3}, "sites": [["Ca", "2i", 0.1224, 0.3125, 0.2361], ["Cd", "2i", 0.351, 0.741, 0.3887], ["P", "2i", 0.1477, 0.2305, 0.7383], ["P", "2i", 0.3685, 0.8103, 0.8652], ["O", "2i", 0.0117, 0.8352, 0.3707], ["O", "2i", 0.0661, 0.3458, 0.8806], ["O", "2i", 0.2443, 0.7571, 0.7173], ["O", "2i", 0.2571, 0.0167, 0.9002], ["O", "2i", 0.3094, 0.3598, 0.5545], ["O", "2i", 0.366, 0.6351, 0.0981], ["O", "2i", 0.4208, 0.1088, 0.2408]]}}, "notes_on_the_results": {"notes": ["Through its 8 O, Ca shares edges with 2 Ca, 3 Cd and 1 P, and corners with 1 Cd and 6 P. Through its 6 O, Cd shares edges with 3 Ca and 1 Cd, and corners with 1 Ca and 6 P. Through its 4 O, P1 shares an edge with 1 Ca, and corners with 3 Ca, 3 Cd and 1 P (P–O–P 132°). Through its 4 O, P2 shares corners with 3 Ca, 3 Cd and 1 P (P–O–P 132°).", "No moments survive from a start with parallel spins.", "The band gap is indirect, from the zone-boundary point k = (0.5, 0, 0.5) to Γ. The least direct gap lies at Γ. Here k is in the reciprocal axes of the conventional cell."]}, "run_times": {"relaxation_and_ground_state": ["The learned potential PET-MAD, first guess at the structure, which DFT may not use (22 atoms): 15 s on 4 vCPUs (AMD EPYC).", "r²SCAN single point, 2 runs (22 atoms): 8 s (48 k-points, spin-polarised) and 10 s (150 k-points) on 16 vCPUs (AMD EPYC).", "r²SCAN relaxation (22 atoms, 48 k-points, 6 steps): 8 s on 16 vCPUs (AMD EPYC).", "r²SCAN single point with band energies, 2 runs (22 atoms, 48 k-points): 6 s (bands at 14 k-points) and 12 s (bands at 155 k-points) on 16 vCPUs (AMD EPYC).", "Together these used 13 vCPU-minutes."]}}